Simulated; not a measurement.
{"formula": "CoPtIrO6", "space_group": "P-31c", "property": "electric field gradients and quadrupole couplings", "method": {"name": "r²SCAN+U (U = 2.3 eV on Co)", "program": "dft", "known_error": "These runs use the DFT code's usual PAW data, as the ground state did."}, "notes": ["The gradients are for atoms at rest. Vzz is the tensor's principal value of largest size. A coupling is the size of eQVzz/h, for the isotope's tabulated quadrupole moment Q (Stone, IAEA, INDC(NDS)-0833, 2021).", "Spin–orbit coupling is left out, which can move the gradients at and beside Pt and Ir. In our tests it moved some heavy elements' by next to nothing, and Bi's in Bi₂Se₃ by over half.", "The gradients are those of the magnetic state, whose order, uneven filling of the orbitals or slight distortion can give a site a gradient or an asymmetry that the structure's symmetry forbids. Where it makes a site's atoms differ, the largest is given. An NQR line leaves out the hyperfine field of that order, which would split it.", "The gradient at Ir depends on how its open d shell is filled, which spin–orbit coupling, left out here, can change. In our tests on four salts of Fe with nearly degenerate d orbitals, the splittings were mostly 1.6 to 3 times too large.", "The remaining notes are on the crystal's structure and ground state.", "The magnetic orders were compared without spin–orbit coupling, which is strong on Ir, and can change which is lowest.", "r²SCAN+U can choose the wrong magnetic order, or give one to a crystal that really has none."], "caution": "Some of these results are doubtful; see the notes after them.", "values": {"sites": {"Co": {"Vzz_1e21_V_per_m2": 9.93, "asymmetry": 0.0, "isotope": "59Co", "quadrupole_coupling_size_MHz": 101, "highest_NQR_line_MHz": 21.6}, "Pt": {"Vzz_1e21_V_per_m2": null}, "Ir": {"Vzz_1e21_V_per_m2": 8.83, "asymmetry": 0.0, "Vzz_axis": "along c", "isotope": "191Ir", "quadrupole_coupling_size_MHz": 174, "highest_NQR_line_MHz": 87.1}, "O": {"Vzz_1e21_V_per_m2": -9.57, "asymmetry": 0.44, "isotope": "17O", "quadrupole_coupling_size_MHz": 5.92, "highest_NQR_line_MHz": 1.72}}}, "structure": {"cell": {"a": 5.111, "c": 8.663}, "sites": [["Co", "2b", 0, 0, 0], ["Pt", "2c", "1/3", "2/3", 0.25], ["Ir", "2d", "2/3", "1/3", 0.25], ["O", "12i", 0.008, 0.3535, 0.6286]], "relaxed_in": "r²SCAN+U (U = 2.3 eV on Co)", "starting_structure": "a calculated one from the Alexandria database"}, "ground_state": {"method": "r²SCAN+U", "program": "dft", "energy_above_hull_meV_per_atom": 97, "magnetic_order": "ferrimagnetic"}, "notes_on_the_results": {"notes": ["In 10²¹ V/m², Vzz comes out as +2.59 (asymmetry 0.00) at Pt. That isn't given as a value, since it's what is left of large parts that cancel, on which our codes have disagreed.", "By Löwdin's projections in the DFT code, Ir's d orbitals hold 6.67 electrons, and dxy + dx²−y² − (dxz + dyz)/2 − dz² is −0.01, with z along the axis of Vzz. These counts move charge from anions to cations, so they compare only between sites with like neighbours, and to about 0.03 electron. A positive imbalance makes Vzz more positive, but uneven p orbitals, which aren't counted, often outweigh it.", "The gradient at Ir is less sure than the known error says.", "At Co and O, a coarser mesh of k-points may change the gradient by up to a quarter, or by 0.04 × 10²¹ V/m² where it is small.", "The remaining notes are on the crystal's structure and ground state.", "The Co and Ir ions lie on a symmetry axis and, by a rough count from the net moment, may have their d level partly filled, and no run started from a Jahn–Teller distortion that alternates from ion to ion. So r²SCAN+U could have missed a gap that needs such a distortion, or an order of the orbitals or charges.", "The electrons with a U may settle in several states, and this is the lowest that a search found in this cell.", "The crystal comes out as a metal with its U, which suits insulators: a U favours moments, and an order of charges or orbitals that would open a gap can be missed.", "Spin–orbit coupling takes the ground state's density of states at the Fermi level from 0.15 to 0.21 per eV per atom."]}, "run_times": {"this_property": ["r²SCAN+U single point with electric field gradients (18 atoms, 1,296 k-points, spin-polarised): 54 s on 16 vCPUs (Intel Xeon).", "r²SCAN+U single point with electric field gradients on a coarser k-mesh as a check (18 atoms, 600 k-points, spin-polarised): 4.0 min on 4 vCPUs (Intel Xeon).", "r²SCAN+U single point (18 atoms, 600 k-points, spin-polarised): 38 s on 16 vCPUs (AMD EPYC).", "Together these used 40 vCPU-minutes."]}}